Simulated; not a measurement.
{"formula": "Tl2CeBiSe4", "space_group": "P2/m", "property": "orbital make-up of the electronic states", "method": {"name": "r²SCAN+rVV10, with Löwdin's projections of the states", "program": "our DFT code", "known_error": "In our tests on 61 crystals, our DFT code and VASP agreed within 0.05 eV on a centre and 1 point on a share nine times in ten, but another choice of orbitals often changes a share by 10 to 60% of itself, and typically moves a centre by 0.1 eV, or by 0.3 for an early metal's d and 0.7 for a metal's p."}, "notes": ["Our DFT code projects the states on free atoms' orbitals, made orthogonal by Löwdin's method, and our own script averages over energy, so counts and shares are approximate.", "The values leave out spin–orbit coupling.", "The remaining notes are on the crystal's structure and ground state.", "r²SCAN leaves the 4f electron of trivalent Ce at the Fermi level, which can make an insulator a metal. A partly filled 4f shell has several states in r²SCAN, and a calculation can end in one that is up to 0.1 eV per atom above the lowest.", "The ground state leaves out spin–orbit coupling, which may narrow or close its gap.", "Beside the open 4f shell of trivalent Ce, Eu or Yb, the gap in r²SCAN+rVV10 usually opens at the 4f levels, and was 4 to 8 times too narrow in our tests on five oxides.", "r²SCAN+rVV10 can choose the wrong magnetic order, or give one to a crystal that really has none."], "caution": "The crystal's structure or ground state is in some doubt; see the notes after the results.", "values": {"filled_shells": null, "shares_of_the_band_edges_percent": null}, "structure": {"cell": {"a": 7.432, "b": 4.292, "c": 7.986, "beta": 108.1}, "sites": [["Tl", "1a", 0, 0, 0], ["Tl", "1e", 0.5, 0.5, 0], ["Ce", "1f", 0, 0.5, 0.5], ["Bi", "1g", 0.5, 0, 0.5], ["Se", "2m", 0.2395, 0, 0.715], ["Se", "2n", 0.2626, 0.5, 0.2841]], "relaxed_in": "r²SCAN+rVV10", "starting_structure": "a calculated one from the Alexandria database"}, "ground_state": {"method": "r²SCAN+rVV10", "program": "our DFT code", "energy_above_hull_meV_per_atom": 4, "magnetic_order": "ferromagnetic", "kind_of_order_is_decided_in_this_method": false}, "notes_on_the_results": {"notes": ["A run for this analysis departs from the ground state's: the gap between the same k-points is 0.08 eV in place of 0.20. So one of the two isn't converged, or they are in different states. For that reason its figures, which follow, don't count as the crystal's values. Filled states per atom, of the shells that this analysis covers, with their centre, and in brackets their mean energies around the 10% and the 90% mark: Tl 6s, 1.9 electrons at −5.41 eV (−6.64 to −1.72); Tl 6p, 1.0 electrons at −5.04 eV (−13.44 to −2.31); Ce 5d, 1.8 electrons at −4.09 eV (−12.45 to −1.84); Ce 4f, 0.7 electrons at −0.69 eV (−2.66 to 0.00); Bi 6s, 2.0 electrons at −11.29 eV (−14.30 to −4.89); Bi 6p, 2.2 electrons at −4.74 eV (−10.95 to −3.13); Se 4p, 4.6 electrons at −3.02 eV (−5.26 to −1.80). Energies are from the valence-band top, and states are counted down to −12 eV, or −17 for Tl 6s, Tl 6p, Ce 5d, Bi 6s, Bi 6p and Se 4p. A shell may have gaps between its marks, and a little weight in a distant band can pull either one far out. The d shell of Ce is wide enough to take in part of its neighbours' states, so its count can be too high.", "A run for this analysis departs from the ground state's: the gap between the same k-points is 0.08 eV in place of 0.20. So one of the two isn't converged, or they are in different states. For that reason its figures, which follow, don't count as the crystal's values. States within 0.3 eV of the valence-band top: 96% Ce 4f, 1% Se 4p, 1% Tl 6p, 1% Bi 6p and 1% Ce 5d. The highest filled state itself is 97% Ce 4f, 1% Se 4p and 1% Bi 6p. States within 0.3 eV of the conduction-band bottom: 87% Ce 4f, 4% Tl 6p, 4% Bi 6p, 2% Se 4p and 1% Ce 5d. The lowest empty state itself is 43% Bi 6p, 28% Tl 6p, 10% Se 4p, 3% Ce 4f and 17% in other orbitals. The analysis covers only Tl 6s, Tl 6p, Ce 5d, Ce 4f, Bi 6s, Bi 6p and Se 4p, so any other shell, such as the s of Ce, counts among the other orbitals, however large its part. The other spin's edge lies 0.63 eV below the top and 0.08 eV above the bottom. The top and the bottom have opposite spins.", "The remaining notes are on the crystal's structure and ground state.", "The magnetic order is undecided, since the lowest states are too close to rank with confidence."]}, "run_times": {"this_property": ["Our DFT code, r²SCAN+rVV10 single point with density of states, 2 runs (8 atoms, 832-point k-mesh for the density of states, spin-polarised): 1.9 min (112 k-points) and 2.0 min (360 k-points) on 16 vCPUs."]}}